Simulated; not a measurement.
{"formula": "TlBa2RuO6", "space_group": "C2/m", "property": "orbital make-up of the electronic states", "method": {"name": "r²SCAN, with Löwdin's projections of the states", "program": "our DFT code", "known_error": "In our tests on 61 crystals, our DFT code and VASP agreed within 0.05 eV on a centre and 1 point on a share nine times in ten, but another choice of orbitals often changes a share by 10 to 60% of itself, and typically moves a centre by 0.1 eV, or by 0.3 for an early metal's d and 0.7 for a metal's p."}, "notes": ["Our DFT code projects the states on free atoms' orbitals, made orthogonal by Löwdin's method, and our own script averages over energy, so counts and shares are approximate.", "A shell's centre is the mean energy of the middle 80% of its filled states, over all its element's atoms, and its marks are the means around their 10% and 90% points. Its count includes its share of the bonds, so a formally empty shell has one too.", "What a shell has below the lowest energy that is counted, as in the 2s bands of N, O and F, is left out, so its count can be short.", "Energies are from the valence-band top, and states are counted down to −12 eV, or −17 for Tl 6s and Ba 5p. A shell may have gaps between its marks, so its centre is a mean and needn't be a level. Weight in a distant band can pull a mark far out, and the centre too.", "The shares of the highest filled and the lowest empty state are means over any states that are degenerate with them. Those within 0.3 eV can differ, since a flatter band nearby can outweigh that state.", "The rest of the states lies in shells that aren't named, such as most elements' outer s, or in no orbital, as between the atoms. Most metals' empty p shells aren't projected on, so their neighbours' counts and shares take in part of that weight.", "The empty d shell of Ba is projected on for the shares, and not for the counts.", "The d shell of Ba is wide enough to take in part of the neighbours' states, so its weight in the filled states can be too high.", "These states are calculated without spin–orbit coupling, which would split Ba 5p and Tl 6p.", "The remaining notes are on the crystal's structure and ground state.", "The magnetic orders were compared without spin–orbit coupling, which is strong on Ru, and can change which is lowest.", "r²SCAN can choose the wrong magnetic order, or give one to a crystal that really has none."], "caution": "The crystal's structure or ground state is in some doubt; see the notes after the results.", "values": {"filled_shells": {"Tl 6s": {"electrons_per_atom": 0.7, "centre_eV": -6.61, "lower_mark_eV": -7.3, "upper_mark_eV": -3.3}, "Tl 6p": {"electrons_per_atom": 0.7, "centre_eV": -4.1, "lower_mark_eV": -8.4, "upper_mark_eV": -1.5}, "Ba 5p": {"electrons_per_atom": 5.9, "centre_eV": -10.97, "lower_mark_eV": -11.4, "upper_mark_eV": -9.7}, "Ru 4d": {"electrons_per_atom": 5.6, "centre_eV": -3.98, "lower_mark_eV": -5.9, "upper_mark_eV": -0.2}, "O 2p": {"electrons_per_atom": 5.1, "centre_eV": -2.42, "lower_mark_eV": -5.7, "upper_mark_eV": -0.8}}, "shares_within_0.3_eV_of_the_valence_band_top_percent": {"O 2p": 54, "Ru 4d": 38, "Ba 5d": 4, "Tl 6p": 1, "the rest": 3}, "shares_within_0.3_eV_of_the_conduction_band_bottom_percent": {"Ru 4d": 37, "Tl 6s": 27, "O 2p": 20, "Ba 5d": 2, "the rest": 14}, "shares_of_the_highest_filled_state_percent": {"O 2p": 56, "Ru 4d": 37, "Ba 5d": 4, "Tl 6s": 1, "the rest": 2}, "shares_of_the_lowest_empty_state_percent": {"Ru 4d": 40, "Tl 6s": 28, "O 2p": 15, "Ba 5d": 2, "the rest": 15}}, "structure": {"cell": {"a": 10.191, "b": 5.885, "c": 5.944, "beta": 125.48}, "sites": [["Tl", "2a", 0, 0, 0], ["Ba", "4i", 0.2494, 0, 0.7481], ["Ru", "2d", 0, 0.5, 0.5], ["O", "4i", 0.2663, 0, 0.2196], ["O", "8j", 0.0245, 0.2654, 0.2925]], "relaxed_in": "r²SCAN", "starting_structure": "a calculated one, made by putting other elements into a structure from the Materials Project or the Crystallography Open Database and relaxing it with the learned potential PET-OMat"}, "ground_state": {"method": "r²SCAN", "program": "our DFT code", "energy_above_hull_meV_per_atom": 0, "magnetic_order": "antiferromagnetic"}, "notes_on_the_results": {"notes": ["The highest energy at which Ba 5p holds most of the states is −10.78 eV, with no empty range between that and the next filled states.", "The remaining notes are on the crystal's structure and ground state.", "Without a U, the gap in r²SCAN of a compound with moments on an open d shell can be several times too narrow."]}, "run_times": {"this_property": ["Our DFT code, r²SCAN single point with density of states, 2 runs (20 atoms, 100 k-points, 700-point k-mesh for the density of states, spin-polarised): 3.8 to 4.7 min each on 16 vCPUs (Intel Xeon).", "Of these, the runs added for the analysis of the shells (methods run: r²SCAN) used 61 vCPU-minutes.", "Of these, the runs added for the analysis of the band edges (methods run: r²SCAN) used 75 vCPU-minutes.", "A calculation may also rest on runs that weren't added for it."]}}